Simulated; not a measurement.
{"formula": "CuFeTeO6", "space_group": "P4_2nm", "property": "Bader charges", "method": {"name": "r²SCAN+U (U = 3 eV on Cu and 2.5 eV on Fe), with Bader's analysis of the density", "program": "our DFT code", "known_error": "In our tests on over 100 crystals, our DFT code's and VASP's mean charges of an element differed by 0.01 e in the median, and by about 0.3 e at most, in perchlorates, where our DFT code's match a calculation with all the electrons."}, "notes": ["A Bader charge is not an oxidation state: in a salt it's usually smaller, and in an alloy it also counts how the atoms share the space.", "Our own script averages the atoms' charges, and gives any maximum of the density on a bond between two like atoms of a non-metal or metalloid to those atoms.", "The values leave out spin–orbit coupling.", "The remaining notes are on the crystal's structure and ground state.", "In our tests on ten oxides and oxychlorides of divalent Cu, the gap in r²SCAN with a U missed measured ones by 0.4 eV on average, and was from 1.0 too narrow to 0.4 too wide.", "r²SCAN+U can choose the wrong magnetic order, or give one to a crystal that really has none.", "Where Cu is beyond divalent, the gap and the moments can be false: r²SCAN with a U gave both to LaCuO₃, whose films are paramagnetic metals (Wang et al., arXiv:2504.07369, 2025)."], "structure": {"cell": {"a": 4.572, "c": 9.066}, "sites": [["Cu", "2a", 0, 0, 0], ["Fe", "2a", 0, 0, 0.3312], ["Te", "2a", 0, 0, 0.6658], ["O", "4c", 0.1936, 0.1936, 0.5034], ["O", "4c", 0.1921, 0.1921, 0.8289], ["O", "4c", 0.2007, 0.2007, 0.1666]], "relaxed_in": "r²SCAN+U (U = 3 eV on Cu and 2.5 eV on Fe)", "starting_structure": "a calculated one from the Alexandria database"}, "values": {"mean_charges_e": {"Cu": 1.5, "Fe": 2.01, "Te": 3.43, "O": -1.16}, "mean_basin_volumes_Å3": {"Cu": 7.8, "Fe": 7.3, "Te": 8.6, "O": 11.8}}, "ground_state": {"method": "r²SCAN+U", "program": "our DFT code", "energy_above_hull_meV_per_atom": 46, "magnetic_order": "ferrimagnetic"}, "run_times": {"this_property": ["Our DFT code, r²SCAN+U single point with Bader charges (18 atoms, 192 k-points, spin-polarised): 2.2 min on 4 vCPUs (AMD EPYC)."]}}